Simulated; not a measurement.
{"formula": "C14H18BrNO3", "space_group": "P-1", "property": "relaxed structure and formation energy", "method": {"name": "r²SCAN+rVV10", "program": "dft", "known_error": "On molecular and organic crystals with hydrogen in our tests, none with a Hubbard U, it put 14 formation energies 0.1 eV per atom below their measured enthalpies, and made volumes 5% too small, on average. Its competing phases and elements may have used any of our builds. Put on one zero, their energies agreed within 0.13 meV per atom in nine of ten, but about one magnetic run in fifty ended in another state."}, "notes": ["The hull is built from a list of measured and predicted phases of these elements, in the same method. Most of those were relaxed by a learned potential and then loosely by DFT, which in a few left the potential's cell as it was.", "The formation energy leaves out zero-point energy, which matters with so much hydrogen, and in our tests those of compounds rich in N–H bonds lay 0.06 to 0.19 eV per atom below their measured enthalpies.", "The cohesive energy is relative to free atoms, and not to free molecules.", "An organic compound can lie far above the hull and still keep, since its bonds change only over high barriers.", "The groups are judged by their atoms' distances, and leave out bonds to metals.", "A label such as C1 counts that element's sites, in the structure's order.", "The formation energy is relative to graphite, H₂ molecules, O₂ molecules, N₂ molecules and solid Br₂.", "Our list of phases has no other structure of this formula, so none was compared.", "In a crystal of molecules, the gap in r²SCAN+rVV10 was typically 35 to 45% narrower than by G₀W₀ in our tests."], "structure": {"cell": {"a": 6.687, "b": 9.94, "c": 11.245, "alpha": 87.18, "beta": 79.14, "gamma": 72.99}, "sites": [["C", "2i", 0.0275, 0.3801, 0.3891], ["C", "2i", 0.0462, 0.2664, 0.301], ["C", "2i", 0.0783, 0.3079, 0.8538], ["C", "2i", 0.0695, 0.7572, 0.88], ["C", "2i", 0.125, 0.7326, 0.0974], ["C", "2i", 0.2085, 0.8587, 0.3116], ["C", "2i", 0.2182, 0.6857, 0.9653], ["C", "2i", 0.2405, 0.9064, 0.4185], ["C", "2i", 0.3118, 0.7195, 0.2723], ["C", "2i", 0.3717, 0.8162, 0.4881], ["C", "2i", 0.4289, 0.7222, 0.9276], ["C", "2i", 0.427, 0.8694, 0.9503], ["C", "2i", 0.4466, 0.6306, 0.3441], ["C", "2i", 0.4759, 0.6782, 0.4514], ["H", "2i", -0.0163, 0.1827, 0.3442], ["H", "2i", 0.0477, 0.422, 0.8567], ["H", "2i", 0.0984, 0.4602, 0.3457], ["H", "2i", 0.0906, 0.8468, 0.1005], ["H", "2i", 0.1103, 0.3332, 0.4627], ["H", "2i", 0.1382, 0.2733, 0.7597], ["H", "2i", 0.1054, 0.9317, 0.2588], ["H", "2i", 0.1385, 0.5701, 0.5713], ["H", "2i", 0.2028, 0.2588, 0.906], ["H", "2i", 0.1636, 1.0143, 0.4474], ["H", "2i", 0.2095, 0.2212, 0.2555], ["H", "2i", 0.2541, 0.5717, 0.9565], ["H", "2i", 0.2843, 0.9464, 0.9294], ["H", "2i", 0.3514, 0.562, 0.1543], ["H", "2i", 0.4218, 0.8812, 0.0472], ["H", "2i", 0.4215, 0.3919, 0.4938], ["H", "2i", 0.4283, 0.1106, 0.0991], ["H", "2i", 0.4692, 0.4766, 0.6864], ["O", "2i", 0.0415, 0.1218, 0.109], ["O", "2i", 0.0809, 0.6714, 0.7902], ["O", "2i", 0.4097, 0.3666, 0.1176], ["N", "2i", 0.2953, 0.6684, 0.1642], ["Br", "2i", 0.4079, 0.8844, 0.6357]], "relaxed_in": "r²SCAN+rVV10", "before_relaxation": {"source": "a measured one from the Crystallography Open Database", "space_group": "P-1", "cell": {"a": 6.911, "b": 10.155, "c": 11.646, "alpha": 88.1, "beta": 81.93, "gamma": 72.87}, "sites": [["C", "2i", 0.0196, 0.3825, 0.3817], ["C", "2i", 0.0513, 0.2736, 0.2942], ["C", "2i", 0.0615, 0.3089, 0.8656], ["C", "2i", 0.0662, 0.7561, 0.8816], ["C", "2i", 0.1297, 0.7327, 0.091], ["C", "2i", 0.2092, 0.854, 0.3052], ["C", "2i", 0.2161, 0.6881, 0.9654], ["C", "2i", 0.2387, 0.9, 0.4097], ["C", "2i", 0.3126, 0.7211, 0.265], ["C", "2i", 0.3687, 0.8134, 0.4771], ["C", "2i", 0.4164, 0.7228, 0.9289], ["C", "2i", 0.4194, 0.867, 0.945], ["C", "2i", 0.4451, 0.6361, 0.3353], ["C", "2i", 0.4724, 0.6817, 0.4396], ["H", "2i", 0.0149, 0.1951, 0.3302], ["H", "2i", 0.0327, 0.4068, 0.8741], ["H", "2i", 0.0595, 0.4587, 0.3458], ["H", "2i", 0.0953, 0.8333, 0.0958], ["H", "2i", 0.1008, 0.3465, 0.4424], ["H", "2i", 0.1041, 0.2836, 0.7853], ["H", "2i", 0.1187, 0.913, 0.2609], ["H", "2i", 0.1222, 0.587, 0.5862], ["H", "2i", 0.1686, 0.2628, 0.91], ["H", "2i", 0.1704, 0.9899, 0.4346], ["H", "2i", 0.1939, 0.2431, 0.2605], ["H", "2i", 0.2436, 0.588, 0.9597], ["H", "2i", 0.3041, 0.9296, 0.9155], ["H", "2i", 0.351, 0.59, 0.147], ["H", "2i", 0.4127, 0.8852, 0.026], ["H", "2i", 0.4386, 0.3768, 0.515], ["H", "2i", 0.4566, 0.121, 0.0962], ["H", "2i", 0.4836, 0.4534, 0.6893], ["O", "2i", 0.0423, 0.1274, 0.1096], ["O", "2i", 0.0767, 0.6705, 0.7956], ["O", "2i", 0.4321, 0.3656, 0.1122], ["N", "2i", 0.299, 0.6728, 0.1582], ["Br", "2i", 0.4036, 0.8781, 0.622]]}}, "values": {"formation_energy_eV_per_atom": -0.23, "energy_above_hull_meV_per_atom": 197, "cohesive_energy_eV_per_atom": 4.68, "band_gap_eV": 2.6, "gap_is_direct": false, "least_direct_gap_eV": 2.64, "density_g_per_cm3": 1.55, "volume_Å3_per_atom": 9.49, "magnetic_order": "none", "covalent_groups_of_non_metals_per_formula_unit": {"C14H18BrNO3": 1}, "dimensions_of_bonding": 0, "is_polar": false, "nearest_neighbours_Å": {"H–N": 1.02, "C–H": 1.08, "C–O": 1.21, "C–N": 1.37, "C–C": 1.38, "C–Br": 1.91}, "neighbours": {"C1, C3 and C12": "3 H at 1.09 Å and 1 C at 1.49 to 1.53 Å", "C2": "2 H at 1.09 Å (109° apart), 1 O at 1.45 Å and 1 C at 1.50 Å (O–C–C 108°)", "C4": "2 O at 1.21 and 1.33 Å (125° apart) and 1 C at 1.51 Å", "C5": "1 H at 1.09 Å, 1 N at 1.46 Å and 2 C at 1.53 and 1.54 Å", "C6, C8, C13 and C14": "1 H at 1.08 to 1.09 Å and 2 C at 1.38 to 1.41 Å (C–C–C 119 to 121°)", "C7": "1 H at 1.09 Å and 3 C (1 at 1.51, 1 at 1.53 and 1 at 1.54 Å)", "C9": "1 N at 1.37 Å and 2 C at 1.41 Å", "C10": "2 C at 1.38 and 1.39 Å (121° apart) and 1 Br at 1.91 Å", "C11": "1 O at 1.22 Å and 2 C at 1.49 and 1.53 Å", "H1, H2, H3, H4, H5, H6, H7, H8, H9, H10, H11, H12, H13, H15, H16, H17 and H18": "1 C at 1.08 to 1.09 Å", "H14": "1 N at 1.02 Å, facing 1 O at 1.92 Å (N–H···O 168°)", "O1 and O3": "1 C at 1.21 to 1.22 Å", "O2": "2 C at 1.33 and 1.45 Å (115° apart)", "N": "1 H at 1.02 Å and 2 C at 1.37 and 1.46 Å (C–N–C 124°)", "Br": "1 C at 1.91 Å"}, "lowest_mixture_of_other_formulas": [{"formula": "C", "share_of_atoms": 0.324}, {"formula": "CH4", "space_group": "I-43m", "share_of_atoms": 0.27, "formation_energy_eV_per_atom": -0.258, "structure_is_from": "the Materials Project"}, {"formula": "H2O", "space_group": "R-3", "share_of_atoms": 0.243, "formation_energy_eV_per_atom": -1.067, "structure_is_from": "the Materials Project"}, {"formula": "NH4Br", "space_group": "P-43m", "share_of_atoms": 0.162, "formation_energy_eV_per_atom": -0.6, "structure_is_from": "the Materials Project"}], "energy_above_that_mixture_meV_per_atom": 197}, "measured": ["Measured at an unlisted temperature: a = 6.911 Å, b = 10.155 Å, c = 11.646 Å, α = 88.10°, β = 81.93° and γ = 72.87° (Acta Crystallographica E, 2010; COD 2224902). The relaxed volume is 9.2% smaller. In the measured cell, the relaxed fractional coordinates put every atom but H within 0.19 Å of its measured place, and every H within 0.36 Å. A measured place of H is often rough, above all where it was found with X-rays, which hardly see H and put it too near the atom that it is bonded to."], "notes_on_the_results": {"notes": ["DFT reaches this structure both by itself and after a learned potential has taken the relaxation's first steps. No distortion of lower symmetry was looked for, except any that an order of spins or orbitals brings, so the crystal may be unstable against one.", "Its volume ends 9% smaller than in the measured structure from which it began. The calculation leaves out thermal and zero-point expansion.", "The strongest bonds, judged by their lengths, form separate C₁₄H₁₈O₃NBr groups, and the shortest contact between those is H–O at 1.92 Å. Between atoms other than H it is O–N at 2.92 Å.", "No moments survive from a start with parallel spins.", "The band gap is indirect, from the zone-boundary point k = (0.5, 0.5, 0.5) to the zone-boundary point k = (0, 0.5, 0). The least direct gap lies at the zone-boundary point k = (0.5, 0.5, 0.5). Here k is in the reciprocal axes of the conventional cell."]}, "run_times": {"relaxation_and_ground_state": ["The learned potential PET-MAD, first guess at the structure, which DFT may not use (74 atoms): 30 s on 4 vCPUs (Intel Xeon).", "r²SCAN+rVV10 single point, 2 runs (74 atoms, 12 k-points, spin-polarised): 14 to 18 s each on 16 vCPUs (AMD EPYC).", "r²SCAN+rVV10 relaxation, 4 runs (74 atoms): from 25 s (60 k-points, 2 steps) to 63 s (12 k-points, 10 steps) on 16 vCPUs, summing to 2.8 min.", "r²SCAN+rVV10 single point with band energies, 3 runs (74 atoms, 16 k-points): from 12 s (bands at 15 k-points) to 35 s (bands at 37 k-points) on 16 vCPUs, summing to 77 s.", "Together these used 76 vCPU-minutes."]}}